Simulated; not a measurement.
{"formula": "Y2AuGe2", "space_group": "C2/m", "property": "electric field gradients and quadrupole couplings", "method": {"name": "r²SCAN", "program": "dft", "known_error": "These runs use the DFT code's usual PAW data, as the ground state did."}, "notes": ["The gradients are for atoms at rest. Vzz is the tensor's principal value of largest size. A coupling is the size of eQVzz/h, for the isotope's tabulated quadrupole moment Q (Stone, IAEA, INDC(NDS)-0833, 2021). A site's number counts its element's sites in the structure's order.", "Spin–orbit coupling is left out, which can move the gradients at and beside Au. In our tests it moved some heavy elements' by next to nothing, and Bi's in Bi₂Se₃ by over half.", "The gradients are those of the magnetic state, whose order, uneven filling of the orbitals or slight distortion can give a site a gradient or an asymmetry that the structure's symmetry forbids. Where it makes a site's atoms differ, the largest is given. An NQR line leaves out the hyperfine field of that order, which would split it."], "caution": "Some of these results are doubtful; see the notes after them.", "values": {"sites": {"Y1": {"Vzz_1e21_V_per_m2": 1.95, "asymmetry": 0.53}, "Y2": {"Vzz_1e21_V_per_m2": -2.33, "asymmetry": 0.16}, "Au": {"Vzz_1e21_V_per_m2": 12.2, "asymmetry": 0.2, "Vzz_axis": "along c", "isotope": "197Au", "quadrupole_coupling_size_MHz": 161, "highest_NQR_line_MHz": 81.2}, "Ge1": {"Vzz_1e21_V_per_m2": 8.88, "asymmetry": 0.27, "isotope": "73Ge", "quadrupole_coupling_size_MHz": 42.1, "highest_NQR_line_MHz": 6.97}, "Ge2": {"Vzz_1e21_V_per_m2": -9.91, "asymmetry": 0.56, "isotope": "73Ge", "quadrupole_coupling_size_MHz": 47.0, "highest_NQR_line_MHz": 7.62}}}, "structure": {"cell": {"a": 10.764, "b": 4.324, "c": 10.369, "beta": 117.41}, "sites": [["Y", "4i", 0.0036, 0, 0.323], ["Y", "4i", 0.1865, 0, 0.1044], ["Au", "4i", 0.282, 0, 0.6575], ["Ge", "4i", 0.3646, 0, 0.4352], ["Ge", "4i", 0.4666, 0, 0.1081]], "relaxed_in": "r²SCAN", "starting_structure": "a guess, made by putting other elements into a known structure and scaling its cell"}, "ground_state": {"method": "r²SCAN", "program": "dft", "energy_above_hull_meV_per_atom": 51, "magnetic_order": "ferromagnetic"}, "notes_on_the_results": {"notes": ["By Löwdin's projections in the DFT code, Au's d orbitals hold 9.55 electrons, and dxy + dx²−y² − (dxz + dyz)/2 − dz² is −0.04, with z along the axis of Vzz. These counts move charge from anions to cations, so they compare only between sites with like neighbours, and to about 0.03 electron. A positive imbalance makes Vzz more positive, but uneven p orbitals, which aren't counted, often outweigh it.", "The gradient at Au is less sure than the known error says. Those of linear gold(I) were 11 to 38% too small, and those of square-planar gold(III) up to 1.9 mm/s off, most of all where the measured one is near zero.", "At Y1, Y2, Ge1 and Ge2, a coarser mesh of k-points may change the gradient by up to a quarter, or by 0.04 × 10²¹ V/m² where it is small.", "The remaining notes are on the crystal's structure and ground state.", "DFT often gives a metal weak moments that the real one lacks, so this one's may not be real."]}, "run_times": {"this_property": ["r²SCAN single point with electric field gradients (10 atoms, 2,304 k-points, spin-polarised): 6.2 min on 16 vCPUs (Intel Xeon).", "r²SCAN single point with electric field gradients on a coarser k-mesh as a check (10 atoms, 960 k-points, spin-polarised): 2.4 min on 16 vCPUs (Intel Xeon).", "r²SCAN single point (10 atoms, 480 k-points, spin-polarised): 38 s on 16 vCPUs (AMD EPYC).", "Together these used 2.4 vCPU-hours."]}}